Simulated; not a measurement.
{"formula": "Y4Al4O11", "space_group": "Pm", "property": "piezoelectric response", "method": {"name": "r²SCAN, from the Berry phases and stresses of strained cells, the Born charges and the vibrations at Γ, at 0 K", "program": "dft", "known_error": "In our tests of r²SCAN on three crystals like wurtzite, d₃₃ was 2 to 20% from the measured one, and a soft crystal's coefficients, or those whose electrons' and atoms' parts largely cancel, can be much further off."}, "notes": ["The coefficients are the independent ones of one domain, in Voigt's notation, with x along a and y in the plane of a and b. e is for a held strain, and d for a free crystal. Both change sign in the inverted crystal.", "The remaining notes are on the crystal's structure and ground state.", "The gap in r²SCAN is typically 20 to 30% too narrow, by our tests."], "structure": {"cell": {"a": 5.176, "b": 7.346, "c": 5.321, "beta": 90.16}, "sites": [["Y", "1a", 0, 0, 0], ["Y", "1a", 0.4789, 0, 0.5011], ["Y", "1b", 0.4996, 0.5, 0.6038], ["Y", "1b", 0.9801, 0.5, 0.1088], ["Al", "2c", 0.4905, 0.2509, 0.0527], ["Al", "2c", 0.9896, 0.2525, 0.554], ["O", "1a", 0.571, 0, 0.075], ["O", "1a", 0.9085, 0, 0.5735], ["O", "1b", 0.4084, 0.5, 0.0314], ["O", "2c", 0.1967, 0.2087, 0.2599], ["O", "2c", 0.2845, 0.208, 0.7585], ["O", "2c", 0.6969, 0.2939, 0.3463], ["O", "2c", 0.7841, 0.2918, 0.8473]], "relaxed_in": "r²SCAN", "starting_structure": "a calculated one from the Open Quantum Materials Database"}, "values": {"largest_longitudinal_e_C_per_m2": 0.44, "largest_longitudinal_d_pC_per_N": 1.6, "largest_shear_d_pC_per_N": 3.6, "size_of_hydrostatic_d_pC_per_N": 1.5, "largest_longitudinal_g_mV_m_per_N": 8.9, "largest_thickness_coupling_k2_percent": 0.3, "largest_shear_thickness_coupling_k2_percent": 0.7, "largest_clamped_film_e31f_C_per_m2": 0.56, "largest_harvesting_figure_GPa": 1.8, "e_C_per_m2": {"e11": 0.24, "e12": 0.17, "e13": 0.36, "e15": 0.35, "e24": 0.26, "e26": -0.32, "e31": -0.14, "e32": -0.05, "e33": 0.08, "e35": -0.04}, "d_pC_per_N": {"d11": 0.3, "d12": 0.0, "d13": 1.1, "d15": 3.5, "d24": 1.7, "d26": -2.4, "d31": -0.5, "d32": -0.1, "d33": 0.5, "d35": -0.5}, "elastic_constants_GPa": {"C11": 373, "C12": 131, "C13": 122, "C22": 298, "C23": 119, "C33": 301, "C44": 153, "C55": 101, "C66": 135, "C15": -5.1, "C25": -3.3, "C35": -1.3, "C46": 1.6}}, "ground_state": {"method": "r²SCAN", "program": "dft", "energy_above_hull_meV_per_atom": 81, "magnetic_order": "none"}, "notes_on_the_results": {"notes": ["The longitudinal e is largest in size along (x, y, z) = (0.84, 0.00, 0.54), at +0.44 C/m². Of that, +0.04 comes from the electrons with the atoms held, and +0.40 from the atoms' shifts, to which the vibration at 226 cm⁻¹ (44% Y, 43% O and 14% Al, by kinetic energy) gives +0.35.", "A plate's most nearly longitudinal thickness vibration has a coupling k² of up to 0.3%, with the plate's normal along (x, y, z) = (0.79, 0.00, 0.61). Along it, the static permittivity with the cell held is 20.7, and the stiffness against stretching is 332 GPa. A shear thickness vibration's k² is up to 0.7%, with the normal along (x, y, z) = (1.00, 0.00, 0.09). Its motion is along (x, y, z) = (−0.05, 0.00, 1.00), with an e of 0.36 C/m² in size and a stiffness at zero field of 101 GPa. The static permittivity along that normal is 21.3.", "In a film that its substrate holds in the plane, the transverse coefficient e₃₁,f, which is the charge on its faces for a stretch in the plane, is up to 0.56 C/m² in size, with the film's normal along (x, y, z) = (−0.83, 0.00, 0.56). With that normal, e₃₁,f is −0.56 C/m² for a stretch along (x, y, z) = (0.56, 0.00, 0.83), against −0.18 for one across that. Of the −0.56, −0.02 comes from the electrons with the atoms held, and −0.54 from the atoms' shifts. The harvesting figure e₃₁,f²/ε is up to 1.8 GPa, with the normal along (x, y, z) = (−0.81, 0.00, 0.59), where the film's relative permittivity is 19.1.", "In size, the largest longitudinal d is 1.6 pC/N, along (x, y, z) = (0.78, 0.00, 0.63). The largest voltage coefficient g of a plate with electrodes on its faces, which is d over the free crystal's permittivity, both along its normal, is 8.9 mV m/N, along (x, y, z) = (0.75, 0.00, 0.66). The largest shear coefficient of any cut is 3.6 pC/N in size, with the field along (x, y, z) = (1.00, 0.00, 0.07), and the shear in a plane that contains the field. The hydrostatic coefficient, which is the polarisation that an equal pressure on all sides gives, is 1.5 pC/N in size."]}, "run_times": {"this_property": ["r²SCAN DFPT Γ-point phonons, permittivity and Born charges with their ground state (19 atoms, 72 k-points, further k-points of its own for the field's response): 36 s on 16 vCPUs (AMD EPYC).", "r²SCAN single point with Berry-phase polarisation, 5 runs (19 atoms, 100 k-points): 13 to 36 s each on 4 vCPUs, summing to 2.5 min.", "r²SCAN single point with Berry-phase polarisation, 4 runs (19 atoms, 100 k-points): 6 to 16 s each on 16 vCPUs, summing to 45 s.", "Together these used 31 vCPU-minutes."]}}